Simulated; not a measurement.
{"formula": "RbCr(C2O4)2·2H2O", "space_group": "C2/m", "property": "band gap and magnetic moments under pressure", "method": {"name": "r²SCAN+U (U = 1 eV on Cr), from cells of slightly less and more volume with the shape and atoms relaxed, at 0 K", "program": "dft", "known_error": "In our tests of r²SCAN on nine mostly stiff crystals without moments, the gap's dE/d ln V was on average 1.0 eV from the measured one and its dE/dP 7 meV per GPa, though a soft crystal's error per GPa can be many times that, and those tests say nothing of a magnet's slopes."}, "notes": ["The remaining notes are on the crystal's structure and ground state.", "In our tests on oxides, the gap in r²SCAN with a U missed measured ones by 0.5 eV on average, and was about as often too wide as too narrow.", "r²SCAN+U can choose the wrong magnetic order, or give one to a crystal that really has none."], "caution": "Some of these results are doubtful; see the notes after them.", "structure": {"cell": {"a": 6.648, "b": 7.22, "c": 10.214, "beta": 91.55}, "sites": [["Rb", "2a", 0, 0, 0], ["Cr", "2d", 0, 0.5, 0.5], ["H", "8j", 0.1521, 0.1122, 0.4028], ["C", "8j", 0.129, 0.3922, 0.2541], ["O", "4i", 0.2107, 0, 0.4444], ["O", "8j", 0.064, 0.3204, 0.3622], ["O", "8j", 0.1883, 0.3047, 0.1612]], "relaxed_in": "r²SCAN+U (U = 1 eV on Cr)", "starting_structure": "a measured one from the Crystallography Open Database"}, "values": {"gap_slope_with_pressure_meV_per_GPa": -37.3, "gap_slope_with_log_volume_eV": 0.69, "least_direct_gap_slope_with_log_volume_eV": -1.19, "log_moment_slope_with_log_volume": 0.02, "hydrostatic_bulk_modulus_GPa": 18.5}, "ground_state": {"method": "r²SCAN+U", "program": "dft", "energy_above_hull_meV_per_atom": 46, "band_gap_eV": 3.59, "magnetic_order": "ferromagnetic", "kind_of_order_is_decided_in_this_method": false}, "notes_on_the_results": {"notes": ["With 2% less and more volume (steps of 0.02 in ln V), and the shape and atoms relaxed, in the same magnetic order, the pressure changes by +0.39 and −0.35 GPa, which is a bulk modulus of 18.5 GPa. Each 1% of volume changes a by 0.52%, b by 0.01% and c by 0.45%, and the angles too.", "The r²SCAN+U gap changes by −14 meV when squeezed and by +13 meV when stretched, so dE/d ln V is 0.69 eV and dE/dP is −37.3 meV per GPa.", "The least direct gap changes by +23 meV when squeezed and by −25 meV when stretched, so its dE/d ln V is −1.19 eV and its dE/dP is 64.5 meV per GPa.", "The integral of the spin density's size, which is 0.16 μB per atom, changes by −0.04% when squeezed and by +0.04% when stretched, so d ln m/d ln V is 0.02. The net moment doesn't change.", "A slope of under 1 eV in the volume is within the method's error, so even its sign is unsure.", "The remaining notes are on the crystal's structure and ground state.", "The magnetic order is undecided, since the lowest states are too close to rank with confidence.", "The gap depends on the order: in r²SCAN+U and on the same k-points, another state, with opposed spins and no net moment, has a gap that is 0.08 eV wider."]}, "run_times": {"this_property": ["r²SCAN+U relaxation in a fixed cell, 9 runs (20 atoms, 180 k-points, spin-polarised): from 24 s (3 steps) to 48 s (6 steps) on 16 vCPUs (AMD EPYC), summing to 5.1 min.", "r²SCAN+U single point with band energies, 3 runs (20 atoms, 180 k-points, spin-polarised): from 17 s (bands at 36 k-points) to 22 s (bands at 53 k-points) on 16 vCPUs (AMD EPYC), summing to 60 s.", "Together these used 98 vCPU-minutes."]}}